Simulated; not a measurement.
{"formula": "Sr3Te4O11", "space_group": "P-1", "property": "band gap", "method": {"name": "HSE06, without phonons or spin–orbit coupling, but for the values that name the coupling", "program": "dft", "known_error": "In our tests on crystals other than halides to which it gave 4 to 6 eV, HSE06 missed 14 measured band gaps by 0.4 eV on average, nearly always too narrow, and 28 edges of absorption by as much, either way."}, "notes": ["HSE06's band edges were sought on its k-mesh, at points where the ground state's bands lie at or near their edges, and where its own levels pointed to a narrower gap. So a place that symmetry doesn't fix is usually taken from those bands, and is only rough.", "The change that spin–orbit coupling makes to the gap is from HSE06 made self-consistent with it.", "Coordinates of k are in the reciprocal axes of the conventional cell.", "The remaining notes are on the crystal's structure and ground state.", "A measured crystal that otherwise matches it is reported with a distortion to a lower symmetry, which the calculated one lacks."], "values": {"band_gap_eV": 4.38, "gap_type": "indirect", "valence_top_at": "near k = (0.17, −0.46, 0.33)", "conduction_bottom_at": "near k = (0.02, 0.25, −0.27)", "least_direct_gap_eV": 4.42, "least_direct_gap_at": "near k = (0.05, −0.36, 0.34)", "band_gap_with_spin_orbit_eV": 4.36, "least_direct_gap_with_spin_orbit_eV": 4.4}, "structure": {"cell": {"a": 7.538, "b": 9.309, "c": 9.587, "alpha": 97.95, "beta": 109.67, "gamma": 101.84}, "sites": [["Sr", "2i", 0.1366, 0.4201, 0.1777], ["Sr", "2i", 0.2956, 0.5414, 0.6155], ["Sr", "2i", 0.3093, 0.0316, 0.1189], ["Te", "2i", 0.0138, 0.7521, 0.2735], ["Te", "2i", 0.077, 0.8592, 0.7005], ["Te", "2i", 0.4596, 0.1959, 0.547], ["Te", "2i", 0.4966, 0.6899, 0.0393], ["O", "2i", 0.0084, 0.9361, 0.8595], ["O", "2i", 0.026, 0.6489, 0.0988], ["O", "2i", 0.0474, 0.605, 0.3857], ["O", "2i", 0.1679, 0.2853, 0.4055], ["O", "2i", 0.1989, 0.7253, 0.7983], ["O", "2i", 0.2978, 0.3593, 0.8088], ["O", "2i", 0.3085, 0.8616, 0.333], ["O", "2i", 0.3967, 0.3185, 0.1101], ["O", "2i", 0.4296, 0.1014, 0.8945], ["O", "2i", 0.4395, 0.597, 0.3732], ["O", "2i", 0.4794, 0.8092, 0.6243]], "relaxed_in": "r²SCAN", "starting_structure": "a calculated one from the Alexandria database"}, "ground_state": {"method": "r²SCAN", "program": "dft", "energy_above_hull_meV_per_atom": 0, "band_gap_eV": 3.62, "band_gap_with_spin_orbit_eV": 3.6, "magnetic_order": "none"}, "notes_on_the_results": {"notes": ["At their nearest, the two edges' k-points lie 0.21 Å⁻¹ apart."]}, "run_times": {"this_property": ["HSE06 single point with band energies (36 atoms, 12 k-points, bands at 9 k-points): 58 s on 32 vCPUs (Intel Xeon).", "HSE06 single point with band energies (36 atoms, 8 k-points, bands at 3 k-points): 47 s on 16 vCPUs (Intel Xeon).", "HSE06+SOC single point with band energies (36 atoms, 8 k-points, bands at 3 k-points): 4.1 min on 32 vCPUs (Intel Xeon).", "Together these used 2.9 vCPU-hours."]}}